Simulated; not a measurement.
{"formula": "HfZrO", "space_group": "P3m1", "property": "optical response and colour of a metal", "method": {"name": "r²SCAN", "program": "dft", "known_error": "In our tests on 21 metals, its reflectance near 633 nm missed the measured one by 4 percentage points in the median, but by 19 to 28 in copper, TiN and AuAl₂, and in an earlier test by 38 in VN."}, "notes": ["The spectrum is that of independent particles, without local fields or spin–orbit coupling. The free electrons' damping isn't calculated, but taken as 0.1 eV. The transitions between bands are smeared by 0.1 eV, and their lifetimes, which would smooth peaks and dips, are left out.", "A reflectance is a flat surface's at normal incidence, and the colour is that of its mirror reflection in daylight. They and ε are means over polarisations. The film is free-standing and has that mean ε, and the sunlight is AM1.5G. The sphere is far smaller than the wavelength, and a value for a range is a mean over photon energy.", "The lowest plasmon is taken as the first energy at which ε₁ rises through zero with an ε₂ under 2, or under 5 if that zero is sharp. The strongest peak of energy loss can lie far higher."], "values": {"unscreened_plasma_energy_of_free_electrons_eV": 4.23, "least_unscreened_plasma_energy_over_polarisations_eV": 3.53, "polarisation_of_plasmon_and_onset": "along c", "lowest_plasmon_eV": 7.66, "interband_onset_eV": null, "reflectance_percent": {"450 nm": 47, "550 nm": 51, "633 nm": 52, "650 nm": 52}, "permittivity_at_633_nm": {"ε1": 3.6, "ε2": 17}, "interband_ε2": {"0.5 eV": 16, "0.75 eV": 15, "1 eV": 18, "1.25 eV": 17, "1.5 eV": 18, "2 eV": 16, "3 eV": 12, "5 eV": 6.9}, "colour_CIELAB": {"L*": 76, "a*": 0, "b*": 3, "C*": 3}, "sunlight_absorbed_by_an_opaque_piece_percent": 49, "daylight_through_a_10_nm_film_percent": 28, "width_of_hyperbolic_range_eV": 0.0, "absorption_of_a_small_sphere_in_water_um2_per_um3": {"400 to 700 nm": 17, "700 to 1350 nm": 4.9}, "mean_interband_ε2_from_800_to_2500_nm": 17}, "structure": {"cell": {"a": 3.238, "c": 5.183}, "sites": [["Hf", "1a", 0, 0, 0], ["Zr", "1b", "1/3", "2/3", 0.4727], ["O", "1c", "2/3", "1/3", 0.7429]], "relaxed_in": "r²SCAN", "starting_structure": "a calculated one from the Alexandria database"}, "ground_state": {"method": "r²SCAN", "program": "dft", "energy_above_hull_meV_per_atom": 72, "magnetic_order": "none"}, "notes_on_the_results": {"notes": ["The free electrons' plasma energy is 4.23 eV (3.5 across c and 5.4 along c). The plasmon is given for light polarised along c, where the crystal conducts best. That polarisation's ε₁ first rises through zero at 3.33 eV, but with an ε₂ of 5.1 that is too damped to count as a plasmon. The lowest zero that is sharp, or has little loss, is the plasmon at 7.66 eV. By axis, the lowest plasmons are: none under 8 eV (a zero at 0.70 eV is too damped) across c and 7.66 eV (a zero at 3.33 eV is too damped) along c.", "Up to 8 eV, the mean ε₂ of the transitions between bands has local peaks of 22 at 0.4 eV and 20 at 1.6 eV. For light polarised along c, the ε₂ of the transitions between bands is already over 1 at 0.3 eV, the lowest energy that is looked at, so no onset is given. A clear window, in which it stays under 1 just above the plasmon, is looked for only where the plasmon lies under 5 eV.", "At 633 nm, by axis, ε is 9.8 + 17i across c and −8.9 + 15i along c. Depending on the polarisation, it reflects 46% across c and 63% along c, a contrast of 17 points.", "Between 0.5 and 5 eV, a small sphere of it in water absorbs with its most prominent peak at 3.21 eV, where its cross-section for each volume is 32 μm² per μm³ and ε is −1.2 + 5.4i for the polarisation that absorbs most. By 5 eV that cross-section has risen further, to 73. The sphere's plasmon needs ε₁ near −3.5 and a small ε₂.", "From 0.70 eV to 3.32 eV, ε₁ is negative for one polarisation and positive for another, and that is the widest of several such stretches. But to count as hyperbolic it has to be larger in size than ε₂ in both, and no such range is 0.05 eV wide. Within that stretch it comes nearest at 1.89 eV, where ε is 10 + 17i across c and −9.9 + 17i along c.", "The remaining notes are on the crystal's structure and ground state.", "Another structure of this formula, one from Alexandria in space group P2_1/c, lies 50 meV per atom below the crystal."]}, "run_times": {"this_property": ["r²SCAN single point with independent-particle optics (3 atoms, 1,521 k-points, 48 bands, k·p interpolation between the k-points): 38 s on 4 vCPUs (AMD EPYC)."]}}